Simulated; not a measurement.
{"material": "amorphous SiO₂/largely crystalline HfO₂ with an oxide layer of 75% Ho and 25% Ge", "family": "dipole layers between amorphous silica and largely crystalline hafnia", "design": {"dopant": "Ho", "codopant": "Ge", "share": 25}, "added_cations_1e14_per_cm2": {"Ge": 1.81, "Ho": 5.44}, "method": "Learned potentials made this structure. NEP89 quenched the two films, and PET-MAD relaxed them, and then, with every mass set to 25 u, melted the middle of the stack at 5000 K, held it at 3200 K for 4.5 ps, cooled it to 1400 K in 9 ps and then to 100 K, and relaxed it. r²SCAN in our DFT code at 500 eV (PAW, Γ point, dipole correction) then relaxed it for up to 12 steps, towards 0.12 eV/Å. Atoms tagged 0 stayed where the potentials put them, and those tagged 2 moved as one body. The undoped stacks' and crystalline oxides' values were calculated beforehand in our DFT code, with the same PAW files. A threshold shift is the vacuum step of a blank, which is the same stack with a layer of HfO₂, less this stack's. The learned potential is poor for open 4f shells, so it melted Y in place of Ho, and only the DFT relaxation tells the two apart. There Ho is trivalent, with its 4f electrons held in the core, so their levels are left out of the gap.", "check_against_measurements": "This method missed its check: for six elements, differences between mean shifts were 0.32 V off, where 0.25 was allowed and predicting no change gives 0.44. That supports a large change's direction, and not its size. The other quantities are unchecked. No measured shift was compared for Ge. No measured shift was compared for Ho.", "limits": "There is no silicon channel, gate metal or fixed charge, and the layer was put at the interface by hand. The potentials have no explicit long-range electrostatics. PET-MAD's energies favour large dipoles more than r²SCAN's do, so it probably exaggerates differences between layers. The slab's free faces can set its gap. The melt's height is fixed by an assumed volume for each oxide, which the added thickness mostly repeats.", "note": "This is one small glass. Its step scatters from glass to glass by 0.6 to 1.2 V, depending on the layer, so only the mean of many is a prediction. A state's shares are as our DFT code divides it among the atoms, and another division would give other shares.", "caution": "Some of these results are doubtful; see the notes after them.", "zero_of_the_shifts": "The blank only adds HfO₂ to HfO₂, which should shift nothing, yet its vacuum step lies 0.26 ± 0.05 V from that of the stack with no layer, for an unknown cause. So the zero of these shifts is unsure by about that much, and those from the blank were mostly more negative than the measured ones.", "threshold_shift_of_all_cells_V": {"mean": -0.332, "standard_error": 0.077, "cells": 127, "mean_from_the_stack_with_no_layer": -0.067}, "r2SCAN": {"vacuum_step_hafnia_less_silica_eV": -1.395, "slab_gap_eV": 3.635, "highest_filled_state_shares": {"O": 0.94, "Si": 0.01, "Hf": 0.0, "Ho": 0.05, "Ge": 0.0}, "lowest_empty_state_shares": {"O": 0.4, "Si": 0.0, "Hf": 0.59, "Ho": 0.0, "Ge": 0.0}, "threshold_shift_V": -0.533, "largest_force_left_eV_per_angstrom": 2.809, "dopants": {"Ge": {"effective_coordination_number": 4.16, "oxygen_bond_angstrom": 1.792, "share_of_its_oxygens_on_Si": 0.25, "share_of_its_oxygens_on_Hf": 0.38}, "Ho": {"effective_coordination_number": 4.64, "oxygen_bond_angstrom": 2.237, "share_of_its_oxygens_on_Si": 0.46, "share_of_its_oxygens_on_Hf": 0.38}}, "Si_O_Si_bridges": 43, "oxygens_on_one_Si": 11, "O_O_bonds": 0}, "structure_from_the_learned_potentials": {"cell_angstrom": [10.5, 10.5, 29.0], "elements": "O O O O Si O O Si Si Si O O Si O O O O Si Si O O O O O Si Si O Si O O O O O Si Si Si O Si Si Si Si O O O O O O Si O O O O O O O O O O Si Si Si O O Si O O Si O O O Si O O O O O Hf O O Hf O O O O Hf O O O O O O O Hf O Hf O Hf O O Hf O O Hf Hf Hf Hf O Hf Hf O O Hf O O Hf O O O O O O Hf Hf O Hf O O O O O Hf Hf Hf O O Hf O Hf O O Hf O O O O Ho Ho Ho Ho O Ho Ge O O O Ho O O O O O Ge O O O", "tags": "101101000001100010010001011001010111111110001101100101011110111010010001211112222122122111112211122211121112211212122121211121121212222212211222111111111111111111111", "positions_angstrom": [[3.256, 6.245, 18.328], [8.428, 9.501, 7.429], [1.404, 2.438, 9.465], [8.905, 4.47, 16.168], [6.46, 1.243, 5.952], [7.779, 6.752, 11.273], [7.334, 5.438, 5.669], [0.918, 10.482, 6.466], [5.293, 10.36, 8.197], [8.407, 6.592, 6.128], [3.147, 2.494, 6.035], [2.838, 9.899, 14.859], [7.499, 8.331, 11.268], [2.041, 4.934, 6.006], [6.105, 4.55, 7.919], [6.341, 0.931, 7.545], [4.988, 10.204, 9.784], [0.314, 2.493, 8.279], [7.405, 8.448, 8.124], [1.705, 9.721, 10.241], [0.814, 1.424, 7.189], [8.409, 8.034, 5.297], [5.873, 8.886, 7.736], [4.279, 4.984, 10.232], [0.693, 5.272, 6.873], [4.919, 9.715, 11.317], [5.534, 0.409, 12.155], [3.574, 0.929, 6.081], [9.287, 2.164, 8.672], [5.658, 2.926, 9.798], [3.861, 0.274, 7.556], [3.474, 9.345, 11.983], [2.281, 0.068, 5.568], [0.483, 9.372, 9.254], [1.979, 5.585, 16.242], [5.999, 1.477, 13.239], [3.557, 5.596, 12.702], [0.647, 6.409, 9.673], [9.238, 1.36, 10.085], [8.718, 5.441, 11.462], [1.974, 10.049, 11.823], [7.872, 6.982, 7.62], [10.147, 10.115, 5.518], [5.003, 0.852, 5.282], [8.319, 9.307, 12.187], [10.494, 7.889, 9.643], [0.218, 3.897, 7.538], [6.874, 2.93, 10.89], [2.114, 3.765, 11.545], [9.927, 5.966, 6.102], [1.153, 6.205, 8.101], [5.821, 8.378, 11.684], [7.592, 0.254, 5.292], [0.853, 9.652, 12.906], [3.555, 4.084, 8.046], [7.757, 1.536, 10.694], [1.988, 6.255, 10.582], [7.843, 4.199, 10.813], [1.378, 2.386, 11.09], [6.264, 4.364, 6.287], [2.991, 5.162, 11.246], [9.795, 10.399, 9.716], [10.012, 5.485, 10.4], [4.898, 4.13, 8.96], [10.245, 1.987, 11.287], [6.743, 2.852, 5.838], [3.355, 4.049, 6.42], [0.387, 2.49, 17.249], [0.94, 9.397, 7.67], [4.732, 4.597, 5.732], [8.635, 9.6, 5.82], [7.504, 8.717, 9.694], [4.554, 9.588, 21.902], [8.448, 7.963, 19.97], [0.504, 9.638, 17.706], [8.402, 4.312, 19.968], [9.575, 4.29, 17.971], [7.323, 0.842, 23.662], [2.025, 9.586, 21.696], [0.783, 2.588, 23.284], [7.323, 7.844, 23.674], [2.626, 2.276, 15.411], [7.322, 4.337, 23.668], [4.88, 4.342, 23.71], [4.534, 0.904, 18.32], [4.879, 7.836, 23.713], [4.558, 2.59, 21.897], [8.642, 6.134, 18.238], [8.518, 0.735, 20.007], [5.734, 5.456, 14.426], [3.159, 7.96, 20.108], [3.183, 0.8, 20.038], [6.028, 2.589, 23.291], [9.801, 9.588, 21.905], [4.468, 4.412, 18.325], [5.737, 6.163, 18.02], [7.047, 2.67, 19.572], [4.881, 0.841, 23.713], [7.274, 6.097, 21.713], [6.026, 9.588, 23.294], [3.491, 4.826, 16.369], [9.349, 10.044, 15.231], [9.713, 0.822, 18.263], [0.778, 6.089, 23.287], [1.881, 2.589, 19.601], [1.863, 9.562, 19.474], [0.682, 0.907, 19.593], [3.44, 7.838, 22.182], [6.022, 6.089, 23.294], [0.628, 4.192, 19.582], [8.421, 9.687, 17.92], [8.687, 7.84, 22.195], [3.22, 2.553, 18.144], [7.272, 9.59, 21.709], [7.103, 6.084, 19.596], [4.557, 6.091, 21.894], [10.135, 4.342, 23.715], [0.019, 2.026, 14.31], [2.076, 7.842, 23.66], [5.962, 0.842, 19.746], [9.803, 6.092, 21.901], [1.74, 5.971, 19.554], [7.106, 9.577, 19.606], [3.184, 4.324, 20.021], [3.443, 4.34, 22.179], [5.684, 2.724, 18.023], [5.891, 4.406, 19.853], [2.03, 2.591, 21.696], [8.502, 2.475, 18.132], [2.076, 4.336, 23.653], [4.547, 7.858, 18.556], [3.445, 0.839, 22.179], [8.691, 4.341, 22.194], [10.136, 0.84, 23.713], [9.805, 2.592, 21.901], [0.781, 9.586, 23.286], [0.692, 7.715, 19.391], [8.693, 0.84, 22.191], [2.076, 0.837, 23.65], [5.908, 7.844, 20.003], [9.62, 7.936, 18.077], [2.027, 6.095, 21.7], [10.134, 7.837, 23.718], [7.278, 2.594, 21.707], [4.629, 1.903, 14.028], [4.002, 4.111, 14.355], [4.934, 7.287, 13.796], [9.36, 0.432, 13.339], [0.826, 8.909, 15.338], [7.169, 0.901, 14.153], [8.126, 5.998, 14.954], [3.639, 0.856, 15.184], [8.989, 5.363, 13.033], [0.921, 5.541, 17.525], [6.576, 8.065, 14.888], [7.17, 9.844, 15.866], [5.874, 9.393, 17.948], [3.312, 9.581, 18.112], [2.143, 7.037, 15.557], [6.326, 2.849, 12.423], [9.635, 7.523, 16.135], [0.894, 2.789, 15.535], [2.2, 1.194, 11.805], [1.318, 4.488, 15.161], [4.948, 0.63, 16.306]]}, "structure_after_r2SCAN": {"cell_angstrom": [10.5, 10.5, 29.0], "elements": "O O O O Si O O Si Si Si O O Si O O O O Si Si O O O O O Si Si O Si O O O O O Si Si Si O Si Si Si Si O O O O O O Si O O O O O O O O O O Si Si Si O O Si O O Si O O O Si O O O O O Hf O O Hf O O O O Hf O O O O O O O Hf O Hf O Hf O O Hf O O Hf Hf Hf Hf O Hf Hf O O Hf O O Hf O O O O O O Hf Hf O Hf O O O O O Hf Hf Hf O O Hf O Hf O O Hf O O O O Ho Ho Ho Ho O Ho Ge O O O Ho O O O O O Ge O O O", "tags": "101101000001100010010001011001010111111110001101100101011110111010010001211112222122122111112211122211121112211212122121211121121212222212211222111111111111111111111", "positions_angstrom": [[3.423, 6.065, 17.5], [8.428, 9.501, 7.429], [1.397, 2.501, 9.479], [9.919, 4.1, 15.543], [6.46, 1.243, 5.952], [7.922, 6.773, 11.305], [7.334, 5.438, 5.669], [0.918, 10.482, 6.466], [5.293, 10.36, 8.197], [8.407, 6.592, 6.128], [3.147, 2.494, 6.035], [2.956, 9.989, 14.526], [7.609, 8.352, 11.27], [2.041, 4.934, 6.006], [6.105, 4.55, 7.919], [6.341, 0.931, 7.545], [5.076, 10.239, 9.793], [0.314, 2.493, 8.279], [7.405, 8.448, 8.124], [1.743, 9.752, 10.154], [0.814, 1.424, 7.189], [8.409, 8.034, 5.297], [5.873, 8.886, 7.736], [4.318, 5.031, 10.184], [0.693, 5.272, 6.873], [5.032, 9.694, 11.319], [5.593, 0.395, 12.215], [3.574, 0.929, 6.081], [9.287, 2.164, 8.672], [5.627, 2.902, 9.771], [3.861, 0.274, 7.556], [3.548, 9.324, 11.856], [2.281, 0.068, 5.568], [0.49, 9.354, 9.235], [2.644, 5.582, 16.097], [6.223, 1.501, 13.181], [3.637, 5.747, 12.553], [0.655, 6.408, 9.642], [9.23, 1.304, 10.028], [8.762, 5.382, 11.335], [2.086, 10.049, 11.714], [7.872, 6.982, 7.62], [10.147, 10.115, 5.518], [5.003, 0.852, 5.282], [8.456, 9.383, 12.114], [10.505, 7.883, 9.661], [0.218, 3.897, 7.538], [6.92, 2.913, 10.769], [2.214, 3.777, 11.556], [9.927, 5.966, 6.102], [1.153, 6.205, 8.101], [5.946, 8.378, 11.7], [7.592, 0.254, 5.292], [0.962, 9.572, 12.774], [3.555, 4.084, 8.046], [7.741, 1.49, 10.592], [1.991, 6.278, 10.541], [7.848, 4.211, 10.623], [1.385, 2.411, 11.112], [6.264, 4.364, 6.287], [3.025, 5.22, 11.176], [9.784, 10.353, 9.652], [10.044, 5.431, 10.296], [4.898, 4.13, 8.96], [10.256, 1.887, 11.214], [6.743, 2.852, 5.838], [3.355, 4.049, 6.42], [0.801, 2.357, 16.797], [0.94, 9.397, 7.67], [4.732, 4.597, 5.732], [8.635, 9.6, 5.82], [7.553, 8.693, 9.685], [4.953, 9.254, 21.304], [8.829, 7.513, 19.32], [0.929, 9.117, 17.082], [8.851, 4.029, 19.344], [10.049, 3.902, 17.579], [7.722, 0.508, 23.064], [2.424, 9.252, 21.098], [1.182, 2.254, 22.686], [7.722, 7.51, 23.075], [2.594, 2.31, 14.815], [7.722, 4.003, 23.07], [5.279, 4.008, 23.112], [4.871, 0.529, 17.871], [5.279, 7.502, 23.115], [4.958, 2.256, 21.299], [8.841, 5.733, 17.337], [8.855, 0.43, 19.426], [5.851, 5.274, 14.234], [3.524, 7.511, 19.517], [3.513, 0.486, 19.492], [6.427, 2.255, 22.692], [10.201, 9.254, 21.307], [4.872, 4.004, 17.798], [5.991, 5.814, 17.508], [7.469, 2.267, 18.998], [5.28, 0.507, 23.115], [7.673, 5.763, 21.114], [6.426, 9.254, 22.696], [3.912, 4.401, 16.061], [9.889, 10.481, 15.28], [10.141, 0.482, 17.234], [1.177, 5.755, 22.688], [2.206, 2.229, 18.967], [2.16, 9.233, 18.914], [1.088, 0.54, 18.768], [3.839, 7.505, 21.583], [6.422, 5.756, 22.696], [1.03, 3.944, 18.992], [8.788, 9.268, 17.346], [9.086, 7.506, 21.597], [3.585, 2.165, 17.579], [7.672, 9.256, 21.11], [7.457, 5.762, 18.976], [4.956, 5.757, 21.296], [10.534, 4.008, 23.117], [0.228, 2.314, 13.677], [2.475, 7.508, 23.062], [6.333, 0.51, 19.277], [10.202, 5.758, 21.302], [2.144, 5.775, 19.023], [7.556, 9.284, 19.053], [3.568, 4.07, 19.391], [3.842, 4.006, 21.58], [6.058, 2.35, 17.511], [6.346, 4.054, 19.298], [2.429, 2.257, 21.098], [8.868, 2.139, 17.494], [2.476, 4.002, 23.055], [4.904, 7.551, 17.98], [3.844, 0.505, 21.581], [9.09, 4.007, 21.595], [10.535, 0.506, 23.115], [10.205, 2.258, 21.303], [1.181, 9.252, 22.688], [0.992, 7.455, 18.99], [9.092, 0.506, 21.592], [2.475, 0.503, 23.052], [6.296, 7.513, 19.391], [10.032, 7.533, 17.462], [2.426, 5.761, 21.102], [10.533, 7.503, 23.119], [7.678, 2.261, 21.109], [4.914, 2.006, 14.018], [3.967, 4.007, 13.95], [5.067, 7.094, 13.788], [9.674, 0.505, 13.24], [1.385, 8.628, 14.906], [7.469, 0.908, 13.997], [8.584, 5.76, 14.811], [3.699, 0.972, 14.914], [9.113, 5.162, 12.879], [1.184, 5.611, 17.056], [6.838, 7.928, 14.737], [7.233, 9.744, 15.573], [6.178, 9.2, 17.487], [3.641, 9.234, 17.61], [3.05, 6.983, 15.292], [6.492, 2.854, 12.332], [10.034, 7.313, 15.45], [0.829, 3.192, 15.034], [2.258, 1.194, 11.739], [1.933, 4.714, 14.762], [5.1, 0.333, 15.86]]}, "notes_on_the_results": {"known_limit": "Where our DFT code holds a lanthanide's 4f shell in the core, it uses pslibrary's PAW files with an added f projector. That projector was set by agreement with VASP, so a repeat in VASP isn't wholly independent. "}, "run_times": ["melt and quench of 2 cells with the learned potential PET-MAD, 64 runs (165 atoms): 2,125 to 6,753 s each on 4 vCPUs (AMD EPYC, Intel Xeon).", "r²SCAN relaxation in our DFT code, 128 runs (165 atoms): 125 to 867 s each on 16 vCPUs (AMD EPYC, Intel Xeon).", "HSE06 single point in our DFT code, 4 runs (165 atoms): 452 to 1,089 s each on 16 vCPUs (AMD EPYC, Intel Xeon)."]}